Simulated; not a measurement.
{"formula": "CsMnBr2Cl", "space_group": "P4/mmm", "property": "altermagnetism and spin splitting", "method": {"name": "r²SCAN+U+rVV10 (U = 1.7 eV on Mn)", "program": "dft", "known_error": "Its classing of a given order agreed with a second analysis for all 137 antiferromagnets in our tests, so it is as sure as the calculated order and structure."}, "notes": ["The remaining notes are on the crystal's structure and ground state.", "In our tests on five chlorides and bromides, the gap in r²SCAN with a U was up to 1.5 eV too narrow.", "r²SCAN+U+rVV10 can choose the wrong magnetic order, or give one to a crystal that really has none."], "values": {"is_altermagnet": false, "largest_spin_moment_within_a_sphere_μB": 4.46}, "structure": {"cell": {"a": 5.397, "c": 5.072}, "sites": [["Cs", "1a", 0, 0, 0], ["Mn", "1d", 0.5, 0.5, 0.5], ["Br", "2e", 0, 0.5, 0.5], ["Cl", "1c", 0.5, 0.5, 0]], "relaxed_in": "r²SCAN+U+rVV10 (U = 1.7 eV on Mn)", "starting_structure": "a calculated one from the Alexandria database"}, "ground_state": {"method": "r²SCAN+U+rVV10", "program": "dft", "energy_above_hull_meV_per_atom": 23, "magnetic_order": "antiferromagnetic"}, "notes_on_the_results": {"notes": ["In the calculated order, spins are opposed in all of the Mn–Mn pairs at 5.07 Å and in all at 5.40 Å. The real crystal's pattern can be another.", "It isn't an altermagnet, since a translation takes one spin's atoms to the other's, which makes the two spins' bands the same at every k-point. None of the orders that were searched is one."]}}